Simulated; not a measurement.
{"formula": "RbNbOCl4", "space_group": "C2", "property": "band gap", "method": {"name": "HSE06, without phonons or spin–orbit coupling, but for the values that name the coupling", "program": "dft", "known_error": "In our tests on 25 oxides of early transition metals to which it gave 2 to 4 eV, HSE06 missed the measured gap, mostly an edge of absorption, by 0.4 eV on average, and was usually too wide."}, "notes": ["HSE06's band edges were sought on its k-mesh, at points where the ground state's bands lie at or near their edges, and where its own levels pointed to a narrower gap. So a place that symmetry doesn't fix is usually taken from those bands, and is only rough.", "Coordinates of k are in the reciprocal axes of the conventional cell."], "caution": "The crystal's structure or ground state is in some doubt; see the notes after the results.", "structure": {"cell": {"a": 12.056, "b": 4.034, "c": 7.468, "beta": 109.17}, "sites": [["Rb", "2a", 0, 0, 0], ["Nb", "2b", 0, 0.5659, 0.5], ["O", "2b", 0, 1.0005, 0.5], ["Cl", "4c", 0.1424, 0.493, 0.3449], ["Cl", "4c", 0.1508, 0.4944, 0.802]], "relaxed_in": "r²SCAN+rVV10", "starting_structure": "a calculated one, made by putting other elements into a structure from the Materials Project or the Crystallography Open Database and relaxing it with the learned potential PET-OMat"}, "values": {"band_gap_eV": 3.73, "gap_type": "indirect", "valence_top_at": "near k = (0, 0.48, 0)", "conduction_bottom_at": "zone-boundary point k = (1, 0, 0)", "least_direct_gap_eV": 3.77, "least_direct_gap_at": "zone-boundary point k = (1, 0, 0)", "band_gap_with_spin_orbit_eV": 3.72}, "ground_state": {"method": "r²SCAN+rVV10", "program": "dft", "energy_above_hull_meV_per_atom": 2, "band_gap_eV": 2.85, "magnetic_order": "none"}, "notes_on_the_results": {"notes": ["The gap with spin–orbit coupling is HSE06's, less the 0.01 eV that the coupling takes from the gap in r²SCAN on this structure.", "The remaining notes are on the crystal's structure and ground state.", "The crystal's strongest bonds, judged by their lengths, formed layers before its relaxation, and now form a three-dimensional network."]}, "run_times": {"this_property": ["HSE06 single point with band energies (7 atoms, 60 k-points, bands at 8 k-points): 9 s on 16 vCPUs (AMD EPYC).", "r²SCAN single point, 2 runs (7 atoms): 8 s (60 k-points) and 18 s (240 k-points) on 4 vCPUs (Intel Xeon).", "r²SCAN single point with band energies, 3 runs (7 atoms, 60 k-points): from 9 s (bands at 15 k-points) to 22 s (bands at 107 k-points) on 4 vCPUs (Intel Xeon), summing to 44 s.", "r²SCAN+SOC single point with band energies (7 atoms, 60 k-points, with a search for the band edges over many further k-points): 11 s on 16 vCPUs (AMD EPYC).", "Together these used 10 vCPU-minutes.", "Of these, the runs added for a study of the band edges with spin–orbit coupling (methods run: r²SCAN, r²SCAN+SOC) used 7.6 vCPU-minutes.", "A calculation may also rest on runs that weren't added for it."]}}